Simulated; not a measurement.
{"formula": "BaYAuSe3", "space_group": "Cmcm", "property": "spin–orbit splittings at the band edges", "method": {"name": "r²SCAN with spin–orbit coupling", "program": "dft", "known_error": "In our tests on 11 semiconductors with no atom heavier than tellurium, r²SCAN's split-off energies were typically 5% under the measured ones (in Carrier and Wei, arXiv:cond-mat/0403409), while its gaps are usually too narrow, and its spin splittings have had only one test against measurement (Sakano et al., arXiv:1205.3005)."}, "notes": ["The bands, and so the gap, were made self-consistent with spin–orbit coupling, with no atom moved.", "The crystal has an inversion, which with time reversal keeps every level twofold, so no band's spins are split.", "Coordinates of k are in the reciprocal axes of the conventional cell.", "The remaining notes are on the crystal's structure and ground state.", "The gap in r²SCAN+rVV10 is typically 20 to 30% too narrow, by our tests."], "caution": "Some of these results are doubtful; see the notes after them.", "values": {"r²SCAN_gap_without_the_coupling_eV": 1.53, "r²SCAN_gap_with_the_coupling_eV": 1.48, "valence_top_at": "Γ", "conduction_bottom_at": "zone-boundary point k = (0, 1, 0)", "valence_spin_splitting_meV": 0, "valence_spin_splitting_coefficient_α_eV_Å": 0, "conduction_spin_splitting_meV": 0, "conduction_spin_splitting_coefficient_α_eV_Å": 0}, "structure": {"cell": {"a": 4.213, "b": 14.101, "c": 10.664}, "sites": [["Ba", "4c", 0, 0.2481, 0.25], ["Y", "4a", 0, 0, 0], ["Au", "4c", 0, 0.5368, 0.25], ["Se", "4c", 0, 0.9213, 0.25], ["Se", "8f", 0, 0.3615, 0.5485]], "relaxed_in": "r²SCAN+rVV10", "starting_structure": "a calculated one from the Alexandria database"}, "ground_state": {"method": "r²SCAN+rVV10", "program": "dft", "energy_above_hull_meV_per_atom": 16, "magnetic_order": "none"}, "notes_on_the_results": {"notes": ["Without the coupling, the valence edge at Γ has three levels within 355 meV. With it, the second pair of levels there lies 172 meV lower than the first, and the third 431 meV lower. The closest fit to one threefold level has a split-off energy of 209 meV. That doesn't count as a value, since levels so far apart may be unrelated, and fit by chance.", "Without the coupling, the conduction edge isn't a threefold level that lies clear of the other bands, so it gets no split-off energy."]}, "run_times": {"this_property": ["r²SCAN single point, 2 runs (12 atoms): 13 s (48 k-points) and 21 s (144 k-points) on 4 vCPUs (AMD EPYC).", "r²SCAN single point with band energies, 2 runs (12 atoms, 48 k-points): 18 s (bands at 16 k-points) and 26 s (bands at 52 k-points) on 4 vCPUs (AMD EPYC).", "r²SCAN+SOC single point with band energies (12 atoms, 48 k-points, with a search for the band edges over many further k-points): 19 s on 16 vCPUs (AMD EPYC).", "Together these used 10 vCPU-minutes."]}}